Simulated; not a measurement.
{"step": "AlH3(N(CH3)3)* → AlH2(N(CH3)3)* + H*", "covered_by": "Al*, 16 in the cell, or 15.8 a nm²", "face": "RhAl(110)", "about": "Part of a network of reactions for the thermal atomic layer deposition of RhAl on itself. The slab was cut from the crystal at rev-vdW-DF2's lattice (a = 2.990 Å), and is 6.4 Å thick, with its lowest 50% of atoms held and Al and Rh outermost. In rev-vdW-DF2 it had the lowest surface energy of 8 endings of 5 low-index faces that aren't polar, each in its smallest cell, at chemical potentials midway between those of the film's equilibria with its two neighbouring solids. In rev-vdW-DF2's tests of this slab with Cl, CO and an adatom, a finer k-mesh than the energies' moved an energy of adsorption by up to 0.04 eV (2.3%), a wider cell (where the site was the same) by 0.009 eV (0.5%), and more held layers by 0.06 eV (3.7%), where the percentages are of those energies' mean size.", "method": "Plane-wave PAW DFT in our DFT code. rev-vdW-DF2 made the structures and vibrations, from starts that learned potentials proposed, and r²SCAN+rVV10, optB88-vdW and RPBE are single points on those structures. optB88-vdW is close kin to rev-vdW-DF2, so their agreement shows little. RPBE has no dispersion, so it binds large fragments too weakly, to the slab and to each other. A star marks what is adsorbed. Energies are electronic, with no zero-point energy unless they say so. PET-MAD ran with D3 dispersion. The slab is Al32Rh32, with its lowest 32 atoms held, in a cell of 1.01 nm² by 27.5 Å, with a dipole correction. Its k-mesh is 2×2 shifted for structures and 3×3 for energies, which are extrapolated from a Gaussian smearing of 0.2 eV. Each energy had a search for lower electronic states. rev-vdW-DF2's also tested for a magnet, and the other methods have spin only where it found one. In a bond or a structure the slab's atoms are marked (s) and the layer's (l), and z is from the slab's highest atom under the layer alone. Atoms count as bonded within 1.22 times the sum of their covalent radii plus 0.1 Å, and hollows of different stacking aren't told apart. Wavenumbers are with the slab held still, so by the reduced mass the stretch of a bond to one of its atoms is too low, by up to about half where that atom is much the lighter. The layer is held still too, so the stretch of a heavy atom's bond to one of its light atoms can be several times too low. The layer serves as the surface. Its atoms stay near their places in the lowest arrangement found in which all touch the slab, and none of the slab's moves by over about 1.8 Å. Each energy is taken against that layer alone. Whatever the equation names is added to the whole layer. Whether such a layer would form, or last at a process's temperature, isn't tested here. Each reactant and product is at its lowest found, in a cell of its own with the whole layer.", "the_layer_alone_in_rev-vdW-DF2": {"copies_by_their_bonds": {"Al to 1 Al and 1 Rh": 4, "Al to 1 Al and 2 Rh": 4, "Al to 2 Al and 1 Rh": 4, "Al to 2 Al": 2, "Al to 2 Al and 2 Rh": 2}, "contacts_of_bonding_length_between_copies": {"Al–Al": 48}}, "search": "The learned potential PET-MAD began 18 scans and 40 guesses with the bonds half made, and refined the lowest. DFT tried 3 of its lowest paths, and a lower one may exist. Moves between sites are taken to be faster than the step.", "known_errors": ["Against 15 barriers of small molecules on Ru, Rh, Ir and NiAl, derived from measurements (three are those of functionals that match molecular beams, one of them RPBE), the mean absolute error was 0.41 eV (46% of the mean size) in rev-vdW-DF2, 0.50 (55%) in r²SCAN+rVV10, 0.35 (39%) in optB88-vdW and 0.16 (18%) in RPBE. On average rev-vdW-DF2 put the 7 from the gas 0.56 eV (77%) too low, the 5 splittings on the surface 0.29 eV (31%) too low and the 3 recombinations 0.28 eV (22%) too high. In rev-vdW-DF2, 29 differences between them of over 0.2 eV (0.87 on average) were 58% off, and 86% had the right sign. So rev-vdW-DF2 missed our pass mark (0.2 eV and 25%, with differences under 50% off and 85% right in sign). RPBE met it. Trends between faces are barely tested. No measured case had a halogen, a precursor or a large ligand, or was on Mo or a silicide.", "In all 26 whole reactions that were checked against tabulated enthalpies (of metal halides, carbonyls and RuO₄), all four methods put the way from the gaseous precursor to the film too far uphill, by a mean 1.6 to 1.9 eV a molecule (47% to 57% of the mean size). Their spread doesn't show this error, and how it's shared among the steps is unknown.", "That check is of clean faces. Among spectators only two values were checked, water's binding among O on Ru and CO's barrier to burning among O on Rh (with 0.44 of a layer, against the measured 0.5), and the mean absolute error was 0.18 eV (20% of the mean size) in rev-vdW-DF2, 0.33 (37%) in r²SCAN+rVV10, 0.18 (21%) in optB88-vdW and 0.27 (30%) in RPBE. These are too few for a pass.", "A lower arrangement may exist. A fragment that is no step's reactant has seldom had such a start.", "Of 161 random states and tops on covered faces, a search twice as long from another seed found one lower by over 0.1 eV for 29 (18%), by 1.12 eV at most, and only a higher one for 25. It found one for 1 of the 2 that had none.", "In 14 random cases with no spin in the narrower cells, VASP's r²SCAN+rVV10 gave the saddles' heights over their two ends within 0.008 eV of this program's on average (1.0% of their mean size), and 0.04 eV at worst."], "outcome": "The top is a saddle that was converged on DFT's forces, with a negative curvature along its mode. DFT relaxations from its two sides gave the structures before and after it. Those could stop at 0.05 eV/Å, so either may be a shelf and no true minimum.", "top_above_the_reactants_eV": {"covered": {"rev-vdW-DF2": 0.61, "r²SCAN+rVV10": 0.54, "optB88-vdW": 0.58, "RPBE": 0.54, "range": "0.07 eV, 12% of their mean size (0.07 eV without RPBE)"}, "clean": {"rev-vdW-DF2": 0.06, "r²SCAN+rVV10": 0.07, "optB88-vdW": 0.08, "RPBE": 0.07}}, "top_above_the_free_molecule_eV": {"covered": {"rev-vdW-DF2": -0.69, "r²SCAN+rVV10": -0.65, "optB88-vdW": -0.8, "RPBE": 0.05, "range": "0.85 eV, 155% of their mean size (0.15 eV without RPBE)", "signs": "differ, but only by RPBE's"}, "clean": {"rev-vdW-DF2": -3.11, "r²SCAN+rVV10": -3.56, "optB88-vdW": -2.95, "RPBE": -2.17}}, "rise_of_the_top_from_the_clean_face_eV": {"rev-vdW-DF2": 2.42, "r²SCAN+rVV10": 2.9, "optB88-vdW": 2.15, "RPBE": 2.23, "range": "0.75 eV, 31% of their mean size (0.75 eV without RPBE)", "signs": "agree"}, "rates": {"about": "By transition-state theory, at kT/h over the highest in free energy of the top and the two sides, with no tunnelling, diffusion or count of equivalent paths. Where two fragments meet, a constant is per site, and is to be multiplied by both coverages. The adsorbate's atoms vibrate harmonically on a rigid slab, with imaginary modes and those under 50 cm⁻¹ raised to that, which understates the entropy of what is loosely bound. They leave out the layer's own vibrations and the entropy of its arrangements. The products apart have no energy here, so no rise to them is counted.", "°C": [200, 300, 400], "forward": {"rev-vdW-DF2_zero_point_change_to_the_top_eV": -0.04, "rev-vdW-DF2_prefactor_over_the_top_at_300_°C_per_s": "2.7e+12", "log10_rate_constant_per_s": {"rev-vdW-DF2": [6.4, 7.5, 8.3], "r²SCAN+rVV10": [7.1, 8.1, 8.8], "optB88-vdW": [6.7, 7.7, 8.5], "RPBE": [7.1, 8.1, 8.7], "range": [0.7, 0.6, 0.5], "range_without_RPBE": [0.7, 0.6, 0.5]}}, "from_the_gas": {"about": "Of an ideal gas that is trapped at every collision, and then either leaves or takes this step, on 15 sites a nm².", "collisions_per_site_and_s_at_10_Pa": [8600.0, 7800.0, 7200.0], "log10_chance_per_collision": {"rev-vdW-DF2": [0.0, 0.0, -0.2], "r²SCAN+rVV10": [0.0, -0.1, -0.3], "optB88-vdW": [0.0, 0.0, 0.0], "RPBE": [-5.7, -5.5, -5.3], "range": [5.7, 5.5, 5.3], "range_without_RPBE": [0.0, 0.1, 0.3]}}}, "in_rev-vdW-DF2": {"apart": {"AlH3(N(CH3)3)*": "Al to 3 Al; H to 1 Al (×2)", "H*": "H to 1 Al"}, "along_the_path": {"before": {"eV_against_the_top_on_the_structures_mesh": -0.13, "parting_Al1–H16_Å": 1.86, "bonded": "Al to 3 Al; H to 1 Al (×2)"}, "top": {"eV_against_the_top_on_the_structures_mesh": 0.0, "parting_Al1–H16_Å": 2.86, "bonded": "Al to 2 Al; H to 1 Al (×2)"}, "after": {"eV_against_the_top_on_the_structures_mesh": -0.02, "parting_Al1–H16_Å": 3.38, "bonded": "Al to 4 Al; H to 1 Al (×2)"}}, "at_the_top": {"bonds_to_the_slab_Å": {"Al1–Al(l)": [2.62, 2.75], "H16–Al(l)": [1.62], "H17–Al(l)": [1.78]}, "own_bonds_Å": {"Al1–N6": 2.11, "C2–N6": 1.49, "N6–C7": 1.48, "N6–C11": 1.49, "Al1–H15": 1.61, "Al1–H17": 1.79}, "bader_charge_e": "not given, as its basins were doubtful", "work_function_eV": {"the_layer_alone": 4.21, "with_it": 3.1}, "wavenumbers_cm-1": "17i 44 56 88 120 151 221 238 247 286 301 329 370 408 420 430 472 493 658 722 803 974 981 1030 1078 1083 1105 1199 1210 1220 1228 1384 1388 1419 1423 1427 1434 1449 1450 1461 1711 1776 2913 2919 2929 2988 2997 3012 3026 3030 3054", "structure_Å": "Al1 0.00 0.00 4.57; C2 -2.11 -1.43 6.00; H3 -2.87 -1.52 6.79; H4 -2.56 -1.72 5.03; H5 -1.27 -2.09 6.22; N6 -1.62 -0.03 5.92; C7 -2.76 0.88 5.62; H8 -3.50 0.85 6.44; H9 -2.39 1.91 5.50; H10 -3.25 0.57 4.68; C11 -1.05 0.37 7.23; H12 -1.84 0.31 8.01; H13 -0.22 -0.30 7.49; H14 -0.68 1.40 7.17; H15 0.92 -0.80 5.62; H16 2.61 1.17 4.72; H17 -0.03 1.79 4.57; Al(l) 0.88 -0.34 2.13; Al(l) -0.27 2.12 2.84; Al(l) 2.95 1.42 3.16"}}, "doubts": ["Some of these results are doubtful; see the notes after them."], "notes_on_the_results": {"doubts": ["AlH3(N(CH3)3)* moves distant atoms of the slab or the layer by up to 0.57 Å, so its energy may include a change of the face itself.", "In rev-vdW-DF2 1 of 5 starts of AlH3(N(CH3)3)* didn't stay as they were. The lowest of those moved an atom of the surface by 1.8 Å, 0.00 eV below the given state.", "On PET-MAD 16 of 112 starts of AlH3(N(CH3)3)* on the clean face broke up, so it may split as it lands. Its state is only the lowest that stayed whole.", "H* moves an atom of the slab or the layer by 0.92 Å, so it doesn't simply lie on the face as that was cut.", "The top moves an atom of the slab or the layer by 1.03 Å, so it doesn't simply lie on the face as that was cut."]}, "run_times": ["a search for a fragment's layers with the learned potential PET-MAD (84 atoms): 952 s on 16 vCPUs (AMD EPYC).", "anneals by molecular dynamics, and relaxations with a learned potential, and not DFT (80 atoms): 127 s on one shared H100.", "relaxations with a learned potential, and not DFT (80 atoms): 1 s on one shared H100.", "rev-vdW-DF2 relaxation of a slab in our DFT code, 3 runs (80 atoms): 39 to 70 s each on 16 vCPUs (AMD EPYC).", "rev-vdW-DF2 single point on a slab in our DFT code, with a search for lower electronic states, 4 runs (80 to 97 atoms): 32 to 377 s each on 16 vCPUs (AMD EPYC, Intel Xeon).", "a search for a fragment's poses with the learned potential PET-MAD (97 atoms): 1,606 s on 16 vCPUs (Intel Xeon).", "a search for a step's saddles with the learned potential PET-MAD (97 atoms): 1,020 s on 16 vCPUs (AMD EPYC).", "rev-vdW-DF2 search for a saddle and its ends in our DFT code, with the learned potential PET-MAD choosing the steps (97 atoms): 766 s on 16 vCPUs (AMD EPYC).", "r²SCAN+rVV10 single point on a slab in our DFT code, with a search for lower electronic states, 2 runs (80 to 97 atoms): 139 to 458 s each on 16 vCPUs (AMD EPYC, Intel Xeon).", "optB88-vdW single point on a slab in our DFT code, with a search for lower electronic states, 2 runs (80 to 97 atoms): 44 to 64 s each on 16 vCPUs (AMD EPYC).", "RPBE single point on a slab in our DFT code, with a search for lower electronic states, 2 runs (80 to 97 atoms): 27 to 55 s each on 16 vCPUs (AMD EPYC, Intel Xeon).", "rev-vdW-DF2 force constants of an adsorbate by finite differences in our DFT code, 3 runs (97 atoms): 305 to 699 s each on 16 vCPUs (AMD EPYC, Intel Xeon)."]}